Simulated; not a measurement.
{"formula": "KBr", "space_group": "Fm-3m", "property": "sound speeds, the Debye temperature, and rough estimates of the thermal conductivity", "method": {"name": "Christoffel's equation for sound, starting from the crystal as relaxed in r²SCAN", "program": "VASP 6.6.1", "run_in": "r²SCAN", "by_quantity": ["Debye temperature, longitudinal speed of sound, transverse speed of sound: r²SCAN, from the elastic constants"], "in_general": "The elastic constants, from strained cells in the ground state's own method, give the speeds and the Debye temperature. Cahill's model gives the conductivity of a glass, and Slack's formula a rough one for the crystal, with no scattering calculated and the anharmonicity guessed from Poisson's ratio. In our test on 51 measured crystals, with r²SCAN's elastic constants, Slack's was typically off by a factor of 2.6, either way. The ground state's own program gives the stresses. Our own scripts fit the elastic constants to them, and apply the published formulas."}, "structure": {"cell": {"a": 6.603}, "sites": [["K", "4a", 0, 0, 0], ["Br", "4b", 0.5, 0.5, 0.5]], "relaxed_in": "r²SCAN", "starting_structure": "a measured one from the Crystallography Open Database"}, "values": {"longitudinal_sound_speed_of_a_polycrystal_in_km/s": 3.17, "shear_sound_speed_of_a_polycrystal_in_km/s": 1.78, "Debye_mean_of_the_sound_speeds_in_km/s": 1.91, "highest_sound_speed_in_any_direction_in_km/s": 3.76, "lowest_sound_speed_in_any_direction_in_km/s": 1.39, "acoustic_impedance_of_a_polycrystal_in_MRayl": 8.7, "Debye_temperature_from_the_elastic_constants_in_K": 172, "least_lattice_thermal_conductivity_at_300_K_by_Cahill's_model_in_W/(m_K)": 0.34, "lattice_thermal_conductivity_at_300_K_by_Slack's_formula_in_W/(m_K)": 2.6}, "notes_on_the_results": {"notes": ["Sound, from the elastic constants by VASP's r²SCAN: in a polycrystal 3.17 km/s lengthwise and 1.78 in shear, from a bulk modulus of 16.0 GPa, a shear modulus of 8.7 GPa and a density of 2.75 g/cm³. Its acoustic impedance is 8.7 MRayl.", "The three waves' speeds in km/s are 3.76, 1.39 and 1.39 along a. Over all directions they range from 1.39 to 3.76.", "Debye temperature: 172 K, from a mean speed of 1.91 km/s, which is over the single crystal's directions and weights the slowest waves most.", "Cahill's model gives 0.34 W/(m K) at 300 K for the conductivity that its lattice would have as a glass, which is roughly the least that it could have.", "Slack's formula gives 2.6 W/(m K) at 300 K, for 2 atoms in the primitive cell and a Grüneisen parameter of 1.60, which is only guessed from Poisson's ratio, 0.27. No scattering of phonons was calculated."]}, "run_times": {"this_calculation": ["The learned potential PET-OMat, finite-difference Hessian to precondition DFT's relaxation, 2 runs (2 atoms): 1 s each on 4 vCPUs (AMD EPYC).", "VASP, r²SCAN relaxation in a fixed cell for the elastic constants, 2 runs (2 atoms, 6×6×6 k-mesh, 1 step): 20 to 23 s each on 4 vCPUs (AMD EPYC).", "Together these used 3.0 vCPU-minutes."]}}